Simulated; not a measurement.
{"material": "amorphous In₃₆Sn₃₄Si₃₀ oxide", "nominal_atomic_percent": {"In": 12.77, "O": 64.54, "Si": 10.64, "Sn": 12.06}, "how_its_cells_were_made": "The learned potential PET-MAD-S 1.6 cooled 6 melts of about 100 atoms (starting temperature 3700 to 4200 K) at 81 to 93 K/ps, with its pressure corrected to DFT's, to 45% of their starting temperature, and then to 300 K in a few ps. VASP, in r²SCAN+rVV10 without spin, then relaxed each glass's atoms and volume at 0 K. Springs kept the hot anions from pairing. So fast a quench leaves more disorder than a real glass has, and the composition may really crystallise or unmix.", "cell": "Number 3 of 6. One cell's values scatter about the glass's.", "atoms_in_the_cell": {"In": 12, "O": 64, "Si": 11, "Sn": 12}, "structure": {"method": "A learned potential's quench, last relaxed in r²SCAN+rVV10 by our DFT code.", "cubic_cell_side_angstrom": 10.976, "positions_angstrom": {"In": [[9.38, 2.96, 5.76], [1.84, 0.7, 10.79], [5.5, 7.59, 5.46], [7.32, 5.41, 6.82], [2.82, 8.06, 9.7], [6.72, 2.53, 8.59], [3.75, 9.87, 1.7], [10.1, 8.9, 10.94], [0.93, 7.11, 2.0], [4.93, 4.45, 4.4], [4.33, 6.34, 1.84], [2.47, 7.36, 4.67]], "O": [[4.76, 1.28, 2.08], [8.25, 9.93, 6.75], [0.55, 2.04, 9.39], [2.24, 5.94, 6.39], [2.45, 1.9, 4.09], [0.51, 6.69, 4.32], [0.01, 8.96, 2.06], [2.33, 0.37, 1.85], [0.47, 2.01, 2.25], [4.07, 4.28, 2.48], [9.41, 5.39, 5.81], [5.44, 4.29, 8.5], [7.17, 0.78, 3.21], [10.3, 6.92, 0.54], [8.7, 1.65, 1.08], [2.68, 9.65, 10.9], [0.84, 10.82, 3.86], [8.79, 6.72, 3.25], [6.56, 7.96, 3.81], [9.83, 1.06, 6.1], [8.53, 2.95, 9.8], [0.16, 3.78, 4.71], [4.21, 10.81, 5.5], [6.95, 6.73, 8.53], [7.78, 7.42, 6.23], [5.33, 7.46, 0.09], [3.64, 10.17, 8.13], [5.37, 2.3, 4.51], [9.15, 4.44, 1.58], [9.12, 2.5, 3.58], [8.82, 0.6, 8.57], [7.72, 3.39, 6.93], [9.3, 8.42, 8.95], [10.79, 10.02, 7.51], [6.51, 3.15, 2.3], [2.48, 2.85, 0.54], [10.74, 7.4, 6.85], [7.38, 5.22, 10.71], [5.37, 1.21, 7.85], [6.56, 9.41, 9.67], [7.93, 8.27, 0.58], [4.28, 4.89, 0.05], [4.23, 6.43, 3.99], [2.82, 1.53, 7.41], [3.69, 3.69, 5.94], [3.67, 1.15, 9.97], [1.03, 4.98, 1.97], [2.82, 8.13, 2.65], [5.23, 5.77, 6.38], [5.71, 9.69, 1.29], [0.31, 4.51, 10.09], [3.92, 6.59, 8.78], [0.81, 8.23, 9.24], [0.08, 3.85, 7.42], [9.46, 10.82, 2.69], [10.05, 9.14, 4.62], [5.69, 9.06, 6.94], [6.9, 5.29, 4.51], [2.4, 4.09, 8.81], [2.39, 6.68, 0.43], [10.77, 10.87, 10.81], [6.02, 2.61, 10.7], [6.63, 6.07, 2.01], [3.48, 8.41, 6.06]], "Si": [[7.16, 6.51, 3.48], [10.6, 9.9, 3.33], [3.9, 0.84, 8.43], [6.39, 8.78, 0.17], [0.82, 3.59, 8.84], [10.71, 8.49, 8.07], [4.22, 9.72, 6.68], [5.94, 1.8, 3.06], [9.45, 10.92, 7.17], [8.65, 1.2, 2.69], [1.54, 1.09, 3.07]], "Sn": [[7.65, 3.38, 0.63], [9.71, 1.41, 10.1], [8.49, 6.34, 1.04], [9.49, 7.38, 5.14], [4.44, 2.95, 0.94], [3.72, 4.97, 7.49], [2.02, 4.73, 0.11], [7.41, 8.65, 8.01], [0.44, 5.3, 6.03], [3.67, 1.73, 5.62], [10.66, 3.73, 2.78], [5.63, 5.86, 9.78]]}}, "density": {"method": "The volume that VASP's r²SCAN+rVV10 gave after the learned potential's quench.", "known_error": "It was 4% from the measured density (root mean square) in 45 oxide glasses and dense films.", "g_per_cm3": 5.19}, "thermal_conductivity": {"method": "Calculated by the harmonic theory of Allen and Feldman, in r²SCAN+rVV10 without spin, by our plane-wave PAW DFT code. That relaxed the cell's atoms again at its volume, to 0.003 eV/Å, and found its force constants by perturbation theory, at 500 eV and Γ. They were interpolated to 4×4×4 wavevectors, with the long-ranged forces of the Born charges. A mode's diffusivity sums its couplings to the others by the heat flux, and we gave that sum's delta function a Gaussian's standard deviation of 1.2 meV, which is four spacings of the lower half of the modes. The modes have Bose–Einstein statistics, and the structure is frozen at every temperature. Anharmonicity, the long free paths of sound waves, any electrons' heat and a film's interfaces are left out.", "known_error": "It usually reads low, and it failed its check on films. For about 55 bulk oxide glasses at room temperature, it gave a median 0.8 of the measured value, and 0.65 to 1.1 for eight in ten. About a quarter of those were measured as diffusivities, which we multiplied by our own heat capacities. For 19 oxide and nitride films the median was 0.8 too, but that range was 0.5 to 1.6, and it predicted the changes between one laboratory's films no better than assuming none. In–Zn and In–Ga–Zn oxides read 0.45 to 0.75, and no oxide of Hf or Zr could be checked. Other temperatures are nearly unchecked, and the cold values can be much lower still, as Si₃N₄'s was at 100 K.", "at_300_k_w_per_m_k": 0.606, "along_x_y_and_z_at_300_k_w_per_m_k": [0.602, 0.599, 0.618], "by_temperature_w_per_m_k": {"100 K": 0.347, "150 K": 0.453, "200 K": 0.523, "250 K": 0.572, "300 K": 0.606, "400 K": 0.65, "500 K": 0.676, "600 K": 0.692}}, "dielectric_response": {"method": "Perturbation theory in r²SCAN+rVV10 by our DFT code, on a shifted 2×2×2 mesh, with the ions' part from the harmonic modes at Γ. One soft mode can dominate that part in a cell.", "known_error": "These weren't themselves checked against measurements. In 356 oxide cells both constants were a median 2% above those of a method in VASP, whose static constant erred by about 25% against measured oxides. That one was 1.6 to 1.8 times too high for five of nine films with much La or Zr, and only 0.4 to 0.6 of the four highest measured constants, those of Nb₂O₅, SrTa₂O₆, LaLuO₃ and a bismuth borate.", "electronic_dielectric_constant": 3.47, "static_dielectric_constant": 11.2, "mean_born_charges_e": {"In": 3.23, "O": -1.91, "Si": 3.28, "Sn": 3.93}}, "run_times": ["r²SCAN+rVV10 relaxation, perturbation theory with a field and Allen–Feldman sums in our DFT code (99 atoms): 537 s on 16 vCPUs (AMD EPYC)."]}